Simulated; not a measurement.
{"formula": "WPd6Ag", "space_group": "P4/mmm", "property": "electric field gradients and quadrupole couplings", "method": {"name": "r²SCAN", "program": "our DFT code", "known_error": "In our tests on 74 crystals, 83 quadrupole couplings of various elements lay typically 10% from the measured ones, and within 25% four times in five, though small ones can be far off."}, "notes": ["The gradients are for atoms at rest. Vzz is the tensor's principal value of largest size. A coupling is the size of eQVzz/h, for the isotope's tabulated quadrupole moment Q (Stone, IAEA, INDC(NDS)-0833, 2021). A site's number counts its element's sites in the structure's order.", "Spin–orbit coupling is left out, which can move the gradients at and beside W. In our tests it moved some heavy elements' by next to nothing, and Bi's in Bi₂Se₃ by over half.", "We haven't compared a gradient at W with measurement, so the known error doesn't cover it."], "caution": "Some of these results are doubtful; see the notes after them.", "structure": {"cell": {"a": 3.936, "c": 7.821}, "sites": [["W", "1a", 0, 0, 0], ["Pd", "1c", 0.5, 0.5, 0], ["Pd", "1d", 0.5, 0.5, 0.5], ["Pd", "4i", 0, 0.5, 0.2364], ["Ag", "1b", 0, 0, 0.5]], "relaxed_in": "r²SCAN", "starting_structure": "a calculated one from the Alexandria database"}, "values": {"sites": {"W": {"Vzz_1e21_V_per_m2": -1.22, "asymmetry": 0.0}, "Pd1": {"Vzz_1e21_V_per_m2": -9.04, "asymmetry": 0.0, "Vzz_axis": "along c", "isotope": "105Pd", "quadrupole_coupling_size_MHz": 144, "highest_NQR_line_MHz": 43.3}, "Pd2": {"Vzz_1e21_V_per_m2": -0.1, "asymmetry": 0.0, "Vzz_axis": "along c", "isotope": "105Pd", "quadrupole_coupling_size_MHz": 1.55, "highest_NQR_line_MHz": 0.464}, "Pd3": {"Vzz_1e21_V_per_m2": -6.67, "asymmetry": 0.55, "Vzz_axis": "at right angles to c", "isotope": "105Pd", "quadrupole_coupling_size_MHz": 106, "highest_NQR_line_MHz": 30.4}, "Ag": {"Vzz_1e21_V_per_m2": 2.72, "asymmetry": 0.0}}}, "ground_state": {"method": "r²SCAN", "program": "our DFT code", "energy_above_hull_meV_per_atom": 9, "magnetic_order": "none"}, "notes_on_the_results": {"notes": ["At Pd2, a coarser mesh of k-points changes the gradient by 6%.", "By Löwdin's projections, Pd1's d orbitals hold 9.23 electrons, and dxy + dx²−y² − (dxz + dyz)/2 − dz² is −0.15, with z along the axis of Vzz; Pd2's d orbitals hold 9.44 electrons, and dxy + dx²−y² − (dxz + dyz)/2 − dz² is +0.04, with z along the axis of Vzz; Pd3's d orbitals hold 9.27 electrons, and dxy + dx²−y² − (dxz + dyz)/2 − dz² is −0.09, with z along the axis of Vzz. These counts move charge from anions to cations, so they compare only between sites with like neighbours, and to about 0.03 electron. A positive imbalance makes Vzz more positive, but uneven p orbitals, which aren't counted, often outweigh it.", "The gradient at Pd1, Pd2 and Pd3 is what is left of large parts that cancel. In our repeats of gradients over 0.3 × 10²¹ V/m² that passed our other checks, our DFT code's and VASP's sizes differed by over a quarter at 3 of 36 sites of Pd and 12 of 55 of Pt.", "At W and Ag, a coarser mesh of k-points may change the gradient by up to a quarter, or by 0.04 × 10²¹ V/m² where it is small."]}, "run_times": {"this_property": ["Our DFT code, r²SCAN single point with electric field gradients (8 atoms, 3,150 k-points): 14 s on 16 vCPUs (AMD EPYC).", "Our DFT code, r²SCAN single point with electric field gradients (8 atoms, 1,536 k-points): 33 s on 4 vCPUs (AMD EPYC).", "Our DFT code, r²SCAN single point (8 atoms, 810 k-points): 27 s on 4 vCPUs (AMD EPYC).", "Together these used 7.7 vCPU-minutes."]}}